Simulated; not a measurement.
{"formula": "Ag2Bi2Al2S3Cl8", "space_group": "P-62c", "property": "lattice thermal conductivity", "of": {"temperature_K": 300}, "method": {"name": "the phonons' Boltzmann equation with three-phonon, four-phonon and isotope scattering, and wave-like tunnelling between branches, on forces from r²SCAN+rVV10", "program": "The DFT code, phono3py 4.13 and FourPhonon 1.3, with our own scripts for the force constants", "known_error": "In our tests near 300 K, some in PBEsol, crystals that were too anharmonic for this method or had imaginary modes came out at 0.3 to 4 times the measured value."}, "notes": ["The crystal is taken as perfectly ordered, and any mixing of its elements on one kind of site, as in a solid solution, would usually lower the conductivity, and greatly if their masses differ widely.", "An element's sites are numbered in the order in which the structure lists them.", "Wavevectors q are in the reciprocal axes of the conventional cell.", "The vibrations are calculated without spin–orbit coupling, which can shift them with such heavy atoms.", "The remaining notes are on the crystal's structure and ground state.", "r²SCAN+rVV10 puts Cu's and Ag's filled d levels too high, so such a compound's gap is typically 1 to 2 eV too narrow, and can close.", "With spin–orbit coupling a gap in r²SCAN+rVV10 is usually too narrow, so it needn't be nearer the real one than the gap without."], "caution": "Some of these results are doubtful; see the notes after them.", "values": {"conductivity_W_per_m_K": null}, "structure": {"cell": {"a": 6.892, "c": 22.016}, "sites": [["Ag", "2b", 0, 0, 0.25], ["Ag", "2c", "1/3", "2/3", 0.25], ["Bi", "4f", "1/3", "2/3", 0.6709], ["Al", "4f", "1/3", "2/3", 0.0802], ["S", "6h", 0.3794, 0.0475, 0.25], ["Cl", "4f", "1/3", "2/3", 0.5157], ["Cl", "12i", 0.099, 0.7592, 0.1165]], "relaxed_in": "r²SCAN+rVV10", "starting_structure": "a calculated one from the Materials Project"}, "ground_state": {"method": "r²SCAN+rVV10", "program": "dft", "energy_above_hull_meV_per_atom": 6, "magnetic_order": "none"}, "notes_on_the_results": {"notes": ["The conductivity isn't settled, since at 300 K the calculated widths of its phonons are on average 9.2% of their frequencies, and we trust this perturbation theory only up to 8%. Without four-phonon scattering, whose calculated rates are unsure once they are so high, the mean width would be 5.4%. The fitted force constants give no imaginary phonon.", "Much of the heat would pass by tunnelling between modes, which this method overestimates in a crystal of weakly bound layers, chains or molecules. The solution itself came to 0.32 W/(m K), as a mean over directions. That and the figures below may be far off, and count as no values. In our tests, crystals that were too anharmonic mostly came out at 0.4 to 0.9 times their measured conductivities, but CuI at 4 times. The force constants were fitted to the forces in 44 randomly displaced supercells, with Born charges found by perturbation theory with r²SCAN.", "By direction, the solution came to 0.36 W/(m K) in the plane of a and b, and 0.24 along c. The lowest isn't settled, since much of it is tunnelling between modes, which this method overestimates across weakly bound layers or chains.", "The heat capacity is 1.42 MJ/(m³ K). In displacements as large as classical thermal motion's, the cubic forces are 20% of the harmonic ones. The strongest bonds set that figure, which says little of a loosely held atom. Over all the modes, most of which carry little heat, the phonons' widths are on average 9.2% of their frequencies, and would be 5.4% without four-phonon scattering. Four-phonon collisions make 24% of the scattering of those that carry the heat.", "Half of the heat is carried by phonons below 25 cm⁻¹, and nine tenths below 109, in a spectrum that reaches 563 and whose widest gap runs from 352 to 458. Half is carried by free paths of over 9.2 nm, in modes that hold 0.44% of the heat capacity. Half is carried by phonons that are faster than 1.2 km/s, and half by those that live longer than 4.1 ps. These medians follow whichever modes still carry the heat, so more scattering can raise them.", "By frequency, in steps of 50 cm⁻¹ from zero, the shares of the heat are 80, 9, 2, 1, 1 and 4%, with 3% above 300. By branch, counted from the lowest at each wavevector, the first 6 carry 16, 12, 10, 15, 14 and 6%, and the other 96 together 28%.", "These are the 8 modes with the largest shares of the heat on this mesh of 147 wavevectors, each with its number of equivalent wavevectors, its frequency, speed and lifetime, and their joint share: branch 4 at q = (1/7, 0, 0), ×6, 25 cm⁻¹, 2.7 km/s, 6.7 ps, 11.6%; branch 5 at q = (1/7, 0, 1/3), ×12, 27 cm⁻¹, 2.4 km/s, 3.8 ps, 8.7%; branch 2 at q = (1/7, 0, 0), ×6, 11 cm⁻¹, 1.3 km/s, 17 ps, 7.2%; branch 3 at q = (1/7, 0, 1/3), ×12, 17 cm⁻¹, 1.5 km/s, 8.0 ps, 6.7%; branch 1 at q = (1/7, 0, 0), ×6, 11 cm⁻¹, 1.2 km/s, 16 ps, 5.5%; branch 1 at q = (1/7, 0, 1/3), ×12, 12 cm⁻¹, 1.1 km/s, 10 ps, 5.0%; branch 5 at q = (0, 0, 1/3), ×2, 15 cm⁻¹, 2.9 km/s, 12 ps, 4.9%; branch 6 at q = (1/7, 0, 0), ×6, 29 cm⁻¹, 2.3 km/s, 3.1 ps, 2.0%. The modes nearest Γ also stand for the longer waves that the mesh misses, so their shares, and those of the lowest frequencies, depend on the mesh. The four-phonon rates are sampled at random, so the lifetime and share of a mode that is scattered mostly that way can be far off.", "It would be 19% higher without four-phonon scattering, 1% higher with one isotope of each element, and the same by relaxation times, which treat every collision as resisting the flow. Tunnelling between modes gives 50% of it, or 0.16 W/(m K), which is left out of the shares of the heat above. Our own correction for the longest sound waves, which phono3py's mesh samples poorly, gives 10% of the conductivity. In grains of 100 nm, whose walls scatter every phonon, it is 0.30 W/(m K), or 94% as much. That includes 0.16 W/(m K) of tunnelling, which was calculated again with the walls' scattering added to the modes' widths. Of the heat in those grains, tunnelling aside, half is carried below 25 cm⁻¹ and nine tenths below 126, and the lowest three branches carry 35%. Tunnelling isn't calculated again for the mean values without four-phonon scattering and with one isotope of each element, but is held at 0.16 W/(m K).", "By the fitted force constants, the lowest optical mode at Γ is 14 cm⁻¹, moving the atoms mostly perpendicular to c, with 48% of its kinetic energy on Bi, 26% on Ag (13% on Ag1 and 13% on Ag2), 13% on Cl (13% on Cl2) and 11% on S; and the lowest mode of the waves that double the cell, at A, is 10 cm⁻¹, moving the atoms mostly perpendicular to c, with 42% of its kinetic energy on Bi, 22% on Ag (11% on Ag1 and 11% on Ag2) and 22% on Cl (17% on Cl2). Under 40 cm⁻¹ the fit can be off by tens of cm⁻¹, and can hide a weak instability. A mode can be low because its atoms are heavy, so these shares needn't show which atom is held most loosely.", "At 300 K its phonons are strongly damped. Heat then also shifts their frequencies, which is left out, and can change the value by a third or more.", "A separate calculation of its harmonic spectrum, by frozen waves, found no imaginary mode at its own wavevectors.", "The remaining notes are on the crystal's structure and ground state.", "The ground state's band edges weren't searched for again with spin–orbit coupling, so its gap with that may be too wide."]}, "run_times": {"this_property": ["Drawing of randomly displaced supercells: 2 s on 4 vCPUs (Intel Xeon).", "r²SCAN+rVV10 single point, 48 runs: from 10 s (102 atoms, 1 k-point) to 46 s (170 atoms, 2 k-points) on 16 vCPUs (AMD EPYC), summing to 21 min.", "r²SCAN DFPT permittivity and Born charges with their ground state (34 atoms, 32 k-points, further k-points of its own for the field's response): 87 s on 16 vCPUs (AMD EPYC).", "phono3py and FourPhonon, phonon Boltzmann transport with three-phonon scattering and randomly sampled four-phonon processes, after a fit of force constants to given forces (34 atoms, 147 three-phonon q-points): 5.3 min on 16 vCPUs (AMD EPYC).", "Together these used 7.4 vCPU-hours."]}}